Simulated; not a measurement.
{"material": "amorphous ScYO₃ on monolayer WSe₂", "family": "amorphous insulators on monolayer channels", "design": {"channel": "WSe2", "host": "Sc", "guest": "Y", "share": 0.5, "nitrogen": 0}, "what": "one periodic stack of amorphous ScYO₃ and monolayer WSe₂, with two interfaces", "formula": "Sc24W12Y24H8O76Se24", "method": "A stack is periodic, with one perfect trigonal prismatic sheet of 12 formula units between the two faces of a film of the insulator. The film was melted and quenched alone by the learned potential PET-MAD, with every mass set to 25 u, and four hydrogens on each face, which extra anions balance (two H₂O in an oxide). Restraints kept it within 21 Å, the anions apart, and each hydrogen on an anion near its face. That potential, with D3's dispersion, laid the sheet on the film and set the stack's height. Then r²SCAN+rVV10 relaxed its atoms for up to about eight steps at Γ, and r²SCAN at one other k-point lined up the sheet and the film's middle by the potentials at their atoms. The insulator's edges are medians over 6 cells of the glass alone, which PET-MAD quenched and r²SCAN relaxed. They are from PBE0 with 1/ε∞ of exact exchange, in one snapshot of PET-MAD's zero-point and 300 K vibrations. The sheet is cut from the 2H crystal, as r²SCAN+rVV10 relaxes that. Its edges are the free sheet's in HSE06, each moved as spin–orbit coupling moves r²SCAN's. The code is our DFT code, but for the crystal, the spin–orbit shifts and the glass's ε∞, which are VASP's.", "check_against_measurements": {"summary": "This method failed its check, against 20 barriers for holes by photoemission on MoS₂ and WS₂ of one or more layers. A change of insulator was 1.31 eV off (root mean square), where 0.5 was allowed and predicting no change gives 1.28. The values were 1.0 eV off, and the worst, one each of TiO₂ and ZnO, 2.5 eV. Three changes of channel on silica were 0.95 eV off, against 0.57. Six conduction edges by internal photoemission were from 0.4 eV too low to 1.4 eV too high. These figures are from before hydrogen was tethered to the anions in the melt. The channel's gap, which the barrier for electrons subtracts, is unchecked, as are the density, the permittivity and the bonds.", "properties": {}}, "caveats": ["The barriers rest on the dipoles of the film's faces, which the potential and the assumed amount of hydrogen set, and the standard errors leave that out. The potential feels no long-range field, and nothing keeps a film unpolarised. So a stack's barriers are for the film's middle, between faces whose own can differ by 2 eV. An insulator that is grown on a sheet may meet it quite differently, and its screening of the sheet's gap isn't included.", "A stack has a gap if r²SCAN gives it over 0.3 eV at its one k-point. The others are averaged in, and the mean is unsound if they are the majority.", "By our own rule, a cell is partly crystallised if its cations' strongest Bragg peak is over half a perfect crystal's. Glassy ones have 0.15 to 0.4 of it, and some lie between.", "The hybrid's gaps of these glasses can miss those of real films by about 2 eV either way. Silica's is 9.9 eV against a measured 8.9 (Afanas'ev and Stesmans, 2000).", "The quick quench leaves defects in some films, such as molecules of water, or silicon with under four anions."], "this_stack": {"electron_barrier_ev": 2.614, "hole_barrier_ev": 1.505, "r2scan_gap_at_one_k_point_ev": 2.206}, "mean_of_all_stacks": {"electron_barrier_ev": 2.62, "hole_barrier_ev": 1.496, "percent_with_a_gap": 100.0}, "partly_crystallised": false, "strongest_bragg_peak_of_the_cations": 0.332, "closest_pair_across_without_hydrogen": {"atoms": "Se–O", "angstrom": 2.99}, "hydrogens_on_no_anion": 0, "oxygens_with_two_or_more_hydrogens": 0, "quench_ps": 15.0, "structure_from_learned_potential": {"lattice_angstrom": [[11.424, 0.0, 0.0], [-5.712, 9.894, 0.0], [0.0, 0.0, 23.519]], "sites_fractional": [["W", 0.1446, 0.632, 0.0652], ["Se", 0.81, 0.2978, 0.996], ["Se", 0.8069, 0.2965, 0.1365], ["W", 0.3101, 0.9641, 0.0654], ["Se", 0.9758, 0.6303, 0.9949], ["Se", 0.9783, 0.6345, 0.1345], ["W", 0.142, 0.1318, 0.0666], ["Se", 0.8072, 0.7976, 0.9943], ["Se", 0.8091, 0.7988, 0.1368], ["W", 0.31, 0.4654, 0.0666], ["Se", 0.9759, 0.1324, 0.9956], ["Se", 0.9742, 0.1299, 0.1373], ["W", 0.476, 0.7984, 0.0656], ["Se", 0.142, 0.4618, 0.9962], ["Se", 0.1427, 0.4659, 0.1373], ["W", 0.4765, 0.2994, 0.0668], ["Se", 0.1401, 0.9646, 0.996], ["Se", 0.1423, 0.9621, 0.135], ["W", 0.6421, 0.6323, 0.0662], ["Se", 0.3093, 0.2977, 0.9962], ["Se", 0.3099, 0.299, 0.1373], ["W", 0.8079, 0.9644, 0.0658], ["Se", 0.475, 0.6307, 0.995], ["Se", 0.4763, 0.6329, 0.1372], ["W", 0.6424, 0.1299, 0.0661], ["Se", 0.3101, 0.7984, 0.9943], ["Se", 0.3097, 0.7985, 0.1365], ["W", 0.8092, 0.4648, 0.0662], ["Se", 0.4787, 0.1339, 0.9962], ["Se", 0.4752, 0.1313, 0.1366], ["W", 0.9733, 0.7976, 0.065], ["Se", 0.6429, 0.4647, 0.9962], ["Se", 0.6435, 0.4663, 0.1372], ["W", 0.9755, 0.2975, 0.0672], ["Se", 0.6422, 0.9645, 0.9941], ["Se", 0.6418, 0.9642, 0.1367], ["Sc", 0.7495, 0.9327, 0.5709], ["O", 0.1413, 0.0214, 0.4517], ["O", 0.9157, 0.9026, 0.8246], ["Y", 0.8056, 0.317, 0.7908], ["Y", 0.2158, 0.261, 0.7478], ["O", 0.7547, 0.3909, 0.5541], ["Sc", 0.6363, 0.5089, 0.7166], ["Sc", 0.7636, 0.2247, 0.5146], ["O", 0.8074, 0.1743, 0.2889], ["O", 0.5592, 0.3267, 0.2876], ["Y", 0.0222, 0.9519, 0.6475], ["O", 0.157, 0.7081, 0.6764], ["Sc", 0.9588, 0.6287, 0.7169], ["O", 0.0848, 0.4848, 0.3716], ["O", 0.5879, 0.8896, 0.6195], ["O", 0.5764, 0.2173, 0.7943], ["Sc", 0.0798, 0.1217, 0.5207], ["O", 0.6778, 0.9448, 0.7294], ["O", 0.4208, 0.6787, 0.7209], ["O", 0.0254, 0.2183, 0.3455], ["O", 0.7061, 0.0869, 0.3939], ["O", 0.6903, 0.7765, 0.3986], ["O", 0.7948, 0.809, 0.6223], ["O", 0.4606, 0.9922, 0.7192], ["Y", 0.9227, 0.0539, 0.2794], ["O", 0.035, 0.8292, 0.7251], ["O", 0.3303, 0.3781, 0.8581], ["O", 0.7842, 0.1738, 0.5984], ["O", 0.1742, 0.2712, 0.4493], ["O", 0.1473, 0.3051, 0.5601], ["O", 0.5045, 0.5288, 0.3601], ["Y", 0.977, 0.5829, 0.3253], ["O", 0.8859, 0.4623, 0.2456], ["O", 0.338, 0.5665, 0.4369], ["Y", 0.8757, 0.0462, 0.781], ["Sc", 0.7137, 0.9402, 0.4412], ["Y", 0.1571, 0.4437, 0.4918], ["O", 0.9748, 0.4155, 0.8639], ["O", 0.501, 0.7803, 0.8454], ["Y", 0.125, 0.9337, 0.8269], ["O", 0.309, 0.5984, 0.5686], ["O", 0.3054, 0.0689, 0.8844], ["Y", 0.1649, 0.8575, 0.4874], ["O", 0.9467, 0.9416, 0.3476], ["Y", 0.3751, 0.4447, 0.601], ["O", 0.6543, 0.6717, 0.7581], ["O", 0.193, 0.7513, 0.3085], ["Y", 0.5436, 0.9602, 0.802], ["Sc", 0.8981, 0.281, 0.3758], ["O", 0.0206, 0.1061, 0.7027], ["Y", 0.8976, 0.5352, 0.4763], ["Y", 0.1148, 0.6476, 0.5871], ["O", 0.7494, 0.1146, 0.8239], ["O", 0.6279, 0.7956, 0.5096], ["O", 0.2372, 0.8224, 0.7977], ["O", 0.585, 0.5248, 0.5425], ["O", 0.6993, 0.8882, 0.2813], ["Sc", 0.1585, 0.3819, 0.8563], ["Sc", 0.0528, 0.0954, 0.3983], ["O", 0.9047, 0.036, 0.4677], ["Sc", 0.5185, 0.0674, 0.4415], ["O", 0.596, 0.2239, 0.6594], ["Y", 0.63, 0.4301, 0.3701], ["Sc", 0.6247, 0.0042, 0.3135], ["Sc", 0.3288, 0.0725, 0.5855], ["O", 0.1379, 0.9996, 0.5642], ["O", 0.476, 0.3699, 0.449], ["Y", 0.4382, 0.8127, 0.5388], ["Y", 0.4385, 0.2708, 0.8421], ["O", 0.2853, 0.8635, 0.5706], ["O", 0.7914, 0.5264, 0.7717], ["Sc", 0.4558, 0.1742, 0.7206], ["O", 0.0202, 0.7172, 0.4138], ["O", 0.5348, 0.0865, 0.2709], ["O", 0.3448, 0.5897, 0.3051], ["O", 0.2823, 0.1158, 0.7792], ["Sc", 0.5532, 0.3331, 0.5199], ["O", 0.9287, 0.3387, 0.4683], ["Y", 0.0034, 0.2472, 0.6355], ["Sc", 0.329, 0.1827, 0.4319], ["O", 0.7462, 0.5832, 0.4416], ["Sc", 0.7102, 0.283, 0.2723], ["Sc", 0.7506, 0.6245, 0.5915], ["O", 0.0622, 0.2082, 0.8162], ["O", 0.4254, 0.1123, 0.3808], ["O", 0.2712, 0.0459, 0.6688], ["O", 0.5993, 0.526, 0.8639], ["O", 0.1178, 0.6175, 0.4956], ["O", 0.9466, 0.0592, 0.5875], ["O", 0.2205, 0.3768, 0.6706], ["O", 0.798, 0.3772, 0.3504], ["Sc", 0.2505, 0.883, 0.7155], ["Sc", 0.6001, 0.7591, 0.6866], ["O", 0.9465, 0.6815, 0.5518], ["Y", 0.4524, 0.5954, 0.8066], ["O", 0.9991, 0.7178, 0.8584], ["O", 0.6305, 0.0203, 0.5034], ["Y", 0.3729, 0.1412, 0.295], ["Sc", 0.6463, 0.066, 0.6714], ["Sc", 0.8636, 0.7549, 0.3882], ["O", 0.6519, 0.2684, 0.4612], ["O", 0.8096, 0.6259, 0.3281], ["O", 0.2669, 0.2122, 0.3555], ["Sc", 0.7928, 0.3535, 0.6347], ["O", 0.233, 0.4598, 0.7807], ["O", 0.4037, 0.2734, 0.5821], ["Y", 0.2646, 0.4041, 0.3643], ["O", 0.4949, 0.8322, 0.3588], ["O", 0.4038, 0.111, 0.5005], ["O", 0.0302, 0.5297, 0.7626], ["O", 0.7997, 0.5383, 0.6592], ["O", 0.0073, 0.4492, 0.6318], ["Sc", 0.1087, 0.6367, 0.8354], ["Y", 0.8012, 0.6854, 0.8294], ["O", 0.3557, 0.8609, 0.4556], ["O", 0.2462, 0.6013, 0.8781], ["O", 0.4586, 0.3606, 0.7453], ["Y", 0.2838, 0.7039, 0.3881], ["Y", 0.2047, 0.5486, 0.7055], ["O", 0.1444, 0.0984, 0.253], ["Sc", 0.5666, 0.7173, 0.3269], ["Y", 0.5556, 0.5993, 0.4575], ["O", 0.569, 0.5733, 0.6511], ["O", 0.824, 0.2394, 0.7074], ["H", 0.2924, 0.6049, 0.2772], ["H", 0.2476, 0.785, 0.2749], ["H", 0.89, 0.5122, 0.212], ["H", 0.1502, 0.0977, 0.2122], ["H", 0.5669, 0.5286, 0.9015], ["H", 0.3165, 0.0438, 0.9221], ["H", 0.9371, 0.3913, 0.9017], ["H", 0.3402, 0.6792, 0.8761]]}, "structure_after_r2scan": {"lattice_angstrom": [[11.424, 0.0, 0.0], [-5.712, 9.894, 0.0], [0.0, 0.0, 23.519]], "sites_fractional": [["W", 0.1334, 0.6003, 0.0629], ["Se", 0.7984, 0.2652, 0.9934], ["Se", 0.7969, 0.2663, 0.1357], ["W", 0.2972, 0.9322, 0.064], ["Se", 0.9649, 0.599, 0.992], ["Se", 0.9676, 0.603, 0.1323], ["W", 0.1321, 0.0998, 0.0649], ["Se", 0.7963, 0.7662, 0.9917], ["Se", 0.7975, 0.7656, 0.1347], ["W", 0.2985, 0.433, 0.0644], ["Se", 0.9652, 0.1, 0.9937], ["Se", 0.9627, 0.0982, 0.1354], ["W", 0.4656, 0.7677, 0.0638], ["Se", 0.1311, 0.4303, 0.9933], ["Se", 0.1321, 0.4345, 0.1353], ["W", 0.4648, 0.267, 0.0646], ["Se", 0.1294, 0.9329, 0.9932], ["Se", 0.1297, 0.9296, 0.1346], ["W", 0.6312, 0.5997, 0.0635], ["Se", 0.2978, 0.2661, 0.9937], ["Se", 0.2999, 0.2681, 0.1358], ["W", 0.7961, 0.9318, 0.0639], ["Se", 0.4637, 0.5997, 0.9927], ["Se", 0.4657, 0.6008, 0.135], ["W", 0.6326, 0.0984, 0.0647], ["Se", 0.2995, 0.7684, 0.9924], ["Se", 0.2983, 0.7661, 0.1349], ["W", 0.7983, 0.4325, 0.0638], ["Se", 0.4678, 0.1005, 0.9947], ["Se", 0.4639, 0.099, 0.1352], ["W", 0.9631, 0.7663, 0.0626], ["Se", 0.631, 0.4315, 0.9931], ["Se", 0.6325, 0.4343, 0.1352], ["W", 0.9643, 0.2663, 0.065], ["Se", 0.6316, 0.9333, 0.9922], ["Se", 0.631, 0.9321, 0.1359], ["Sc", 0.7519, 0.9457, 0.5695], ["O", 0.1428, 0.0283, 0.4526], ["O", 0.9184, 0.9141, 0.8234], ["Y", 0.8054, 0.324, 0.7914], ["Y", 0.2191, 0.2701, 0.7464], ["O", 0.7582, 0.4018, 0.5549], ["Sc", 0.6432, 0.5147, 0.7148], ["Sc", 0.7656, 0.2341, 0.5159], ["O", 0.8053, 0.1752, 0.2888], ["O", 0.5618, 0.3325, 0.2878], ["Y", 0.0222, 0.9607, 0.6476], ["O", 0.1647, 0.7217, 0.6763], ["Sc", 0.9679, 0.6405, 0.7164], ["O", 0.0866, 0.487, 0.3739], ["O", 0.5938, 0.9032, 0.6199], ["O", 0.5784, 0.2311, 0.798], ["Sc", 0.0801, 0.1311, 0.5208], ["O", 0.6833, 0.9533, 0.7295], ["O", 0.4301, 0.6898, 0.7198], ["O", 0.0242, 0.2211, 0.346], ["O", 0.7053, 0.0926, 0.3943], ["O", 0.6926, 0.782, 0.3985], ["O", 0.7971, 0.8201, 0.6218], ["O", 0.4685, 0.0063, 0.7191], ["Y", 0.9217, 0.0565, 0.2807], ["O", 0.0421, 0.8409, 0.7271], ["O", 0.3394, 0.3986, 0.8635], ["O", 0.7859, 0.1874, 0.6003], ["O", 0.1752, 0.2775, 0.4497], ["O", 0.1512, 0.3154, 0.5606], ["O", 0.5058, 0.5328, 0.3609], ["Y", 0.9787, 0.5829, 0.3256], ["O", 0.8804, 0.4609, 0.2441], ["O", 0.3411, 0.5741, 0.4383], ["Y", 0.8805, 0.0614, 0.7814], ["Sc", 0.7139, 0.9454, 0.4408], ["Y", 0.1586, 0.4503, 0.4918], ["O", 0.9768, 0.4242, 0.8625], ["O", 0.5021, 0.7799, 0.8444], ["Y", 0.1267, 0.9471, 0.8261], ["O", 0.3088, 0.6106, 0.5715], ["O", 0.2957, 0.0869, 0.8882], ["Y", 0.1627, 0.8635, 0.489], ["O", 0.9476, 0.9456, 0.3481], ["Y", 0.379, 0.4548, 0.6009], ["O", 0.6648, 0.6815, 0.7551], ["O", 0.1961, 0.7389, 0.3067], ["Y", 0.5443, 0.9587, 0.8007], ["Sc", 0.8985, 0.284, 0.3785], ["O", 0.0249, 0.1159, 0.7027], ["Y", 0.9009, 0.5434, 0.4761], ["Y", 0.122, 0.6568, 0.5869], ["O", 0.7469, 0.1205, 0.8243], ["O", 0.6289, 0.8041, 0.5096], ["O", 0.2473, 0.838, 0.799], ["O", 0.5878, 0.5345, 0.5422], ["O", 0.6981, 0.8907, 0.2821], ["Sc", 0.1655, 0.3963, 0.8555], ["Sc", 0.0546, 0.1004, 0.3985], ["O", 0.9053, 0.0444, 0.4676], ["Sc", 0.5211, 0.0767, 0.4424], ["O", 0.614, 0.2538, 0.6687], ["Y", 0.6302, 0.4324, 0.3715], ["Sc", 0.6233, 0.0068, 0.3139], ["Sc", 0.3288, 0.0812, 0.5859], ["O", 0.139, 0.0111, 0.5653], ["O", 0.4766, 0.3773, 0.4501], ["Y", 0.4416, 0.8239, 0.5399], ["Y", 0.4403, 0.2837, 0.8433], ["O", 0.2873, 0.8748, 0.5708], ["O", 0.7982, 0.5346, 0.7703], ["Sc", 0.4611, 0.1862, 0.7239], ["O", 0.022, 0.7214, 0.412], ["O", 0.5313, 0.0889, 0.2721], ["O", 0.3472, 0.5944, 0.3051], ["O", 0.2881, 0.1289, 0.78], ["Sc", 0.5558, 0.3425, 0.5206], ["O", 0.9306, 0.3447, 0.4696], ["Y", 0.0073, 0.2579, 0.6368], ["Sc", 0.3299, 0.1907, 0.4332], ["O", 0.7486, 0.5889, 0.4411], ["Sc", 0.7101, 0.2849, 0.2746], ["Sc", 0.7539, 0.636, 0.5909], ["O", 0.0707, 0.2199, 0.8164], ["O", 0.4317, 0.1267, 0.3819], ["O", 0.2779, 0.059, 0.67], ["O", 0.6087, 0.5371, 0.8635], ["O", 0.1233, 0.627, 0.4943], ["O", 0.9478, 0.0708, 0.5879], ["O", 0.2247, 0.3875, 0.6704], ["O", 0.7997, 0.3799, 0.352], ["Sc", 0.2561, 0.8962, 0.716], ["Sc", 0.6102, 0.7698, 0.6851], ["O", 0.9547, 0.6946, 0.5496], ["Y", 0.4621, 0.5995, 0.8034], ["O", 0.0045, 0.7316, 0.8582], ["O", 0.6342, 0.0299, 0.5048], ["Y", 0.3738, 0.1496, 0.2964], ["Sc", 0.6551, 0.0793, 0.6737], ["Sc", 0.8642, 0.7569, 0.3866], ["O", 0.656, 0.2783, 0.4618], ["O", 0.8115, 0.6262, 0.3271], ["O", 0.266, 0.2176, 0.356], ["Sc", 0.8008, 0.3697, 0.6349], ["O", 0.2424, 0.4702, 0.78], ["O", 0.4108, 0.2841, 0.5843], ["Y", 0.2656, 0.4112, 0.3647], ["O", 0.4951, 0.8373, 0.3611], ["O", 0.4078, 0.1226, 0.5016], ["O", 0.0421, 0.5459, 0.763], ["O", 0.8117, 0.5569, 0.6577], ["O", 0.0122, 0.4615, 0.6343], ["Sc", 0.1152, 0.6518, 0.8355], ["Y", 0.807, 0.6962, 0.8269], ["O", 0.3584, 0.8723, 0.457], ["O", 0.2443, 0.6091, 0.8806], ["O", 0.4626, 0.3769, 0.7485], ["Y", 0.2841, 0.71, 0.3921], ["Y", 0.214, 0.5619, 0.7053], ["O", 0.144, 0.0942, 0.2528], ["Sc", 0.5642, 0.7204, 0.328], ["Y", 0.558, 0.6068, 0.4574], ["O", 0.5756, 0.5812, 0.6501], ["O", 0.8347, 0.2439, 0.7104], ["H", 0.2931, 0.6238, 0.2847], ["H", 0.253, 0.8035, 0.2787], ["H", 0.8631, 0.5169, 0.219], ["H", 0.1495, 0.0913, 0.2121], ["H", 0.5635, 0.5394, 0.8978], ["H", 0.3189, 0.0476, 0.919], ["H", 0.9409, 0.4008, 0.9006], ["H", 0.3401, 0.6811, 0.8756]]}, "definitions": "The barrier for holes is the channel's valence edge less the insulator's, and that for electrons is the insulator's conduction edge less the channel's. By our own rule, the glass's valence edge passes over one filled level for every 20 anions, which in oxides usually puts it 0.2 to 0.7 eV under the highest, and with nitrogen can put it further. Its conduction edge passes over up to as many empty levels that are spread over fewer than ten atoms.", "run_times": ["r²SCAN and HSE06 on the channel in our DFT code, 2 runs (3 to 12 atoms): 24 to 45 s each on 16 vCPUs (AMD EPYC, Intel Xeon).", "melt, quench and vibrations of the glass with PET-MAD, 6 runs (100 atoms): 1,968 to 2,043 s each on 4 vCPUs (AMD EPYC).", "r²SCAN relaxation of the glass in our DFT code, 6 runs (100 atoms): 74 to 296 s each on 16 vCPUs (AMD EPYC).", "levels of the glass in our DFT code, once with HSE06 and twice with dielectric-dependent PBE0, 6 runs (100 atoms): 212 to 437 s each on 16 vCPUs (AMD EPYC, Intel Xeon).", "melt and quench of the film with PET-MAD, 16 runs (132 atoms): 1,889 to 3,688 s each on 4 vCPUs (AMD EPYC).", "relaxation of the sheet on the film with PET-MAD and D3, 16 runs (168 atoms): 453 to 972 s each on 4 vCPUs (AMD EPYC).", "r²SCAN+rVV10 relaxation of the stack in our DFT code, 16 runs (168 atoms): 81 to 257 s each on 16 vCPUs (AMD EPYC, Intel Xeon)."]}